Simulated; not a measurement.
{"formula": "CrPd9Ga2", "space_group": "P4/mmm", "property": "Bader charges", "method": {"name": "r²SCAN, with Bader's analysis of the density", "program": "our DFT code", "known_error": "In our tests on over 100 crystals, our DFT code's and VASP's mean charges of an element differed by 0.01 e in the median, and by about 0.3 e at most, in perchlorates, where our DFT code's match a calculation with all the electrons."}, "notes": ["Sites are numbered by element in the order of the structure's list, and are given only where an element's atoms differ by 0.05 e or more.", "A Bader charge is not an oxidation state: in a salt it's usually smaller, and in an alloy it also counts how the atoms share the space.", "Our own script averages the atoms' charges, and gives any maximum of the density on a bond between two like atoms of a non-metal or metalloid to those atoms.", "Electrons between the atoms, as in an electride, count as an atom's unless the density has a maximum there.", "The remaining notes are on the crystal's structure and ground state.", "r²SCAN puts the magnetic metals Cr, Fe and Co too low in energy beside many of their compounds, so one that has been made can seem unstable, most of all where that element is among its competing phases.", "r²SCAN can give a metal moments that are too large, or that the real one lacks, and can choose the wrong order."], "values": {"mean_charges_e": {"Cr": 1.05, "Pd": -0.27, "Ga": 0.68}, "charges_of_unlike_sites_e": {"Pd1": -0.33, "Pd2": -0.25, "Pd3": -0.22, "Pd4": -0.29}, "mean_basin_volumes_Å3": {"Cr": 10.6, "Pd": 15.7, "Ga": 12.0}}, "structure": {"cell": {"a": 3.903, "c": 11.554}, "sites": [["Cr", "1a", 0, 0, 0], ["Pd", "1c", 0.5, 0.5, 0], ["Pd", "2e", 0, 0.5, 0.5], ["Pd", "2h", 0.5, 0.5, 0.3329], ["Pd", "4i", 0, 0.5, 0.1671], ["Ga", "2g", 0, 0, 0.3366]], "relaxed_in": "r²SCAN", "starting_structure": "a calculated one from the Alexandria database"}, "ground_state": {"method": "r²SCAN", "program": "our DFT code", "energy_above_hull_meV_per_atom": 35, "magnetic_order": "antiferromagnetic"}, "run_times": {"this_property": ["Our DFT code, r²SCAN single point with Bader charges (24 atoms, 294 k-points, spin-polarised): 1.9 min on 16 vCPUs (AMD EPYC)."]}}